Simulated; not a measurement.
{"material": "amorphous SiO₂/largely crystalline HfO₂ with an oxide layer of 50% Dy and 50% Sr", "family": "dipole layers between amorphous silica and largely crystalline hafnia", "design": {"dopant": "Dy", "codopant": "Sr", "share": 50}, "added_cations_1e14_per_cm2": {"Dy": 3.63, "Sr": 3.63}, "method": "Learned potentials made this structure. NEP89 quenched the two films, and PET-MAD relaxed them, and then, with every mass set to 25 u, melted the middle of the stack at 5000 K, held it at 3200 K for 4.5 ps, cooled it to 1400 K in 9 ps and then to 100 K, and relaxed it. r²SCAN in our DFT code at 500 eV (PAW, Γ point, dipole correction) then relaxed it for up to 12 steps, towards 0.12 eV/Å. Atoms tagged 0 stayed where the potentials put them, and those tagged 2 moved as one body. The undoped stacks' and crystalline oxides' values were calculated beforehand in our DFT code, with the same PAW files. A threshold shift is the vacuum step of a blank, which is the same stack with a layer of HfO₂, less this stack's. The learned potential is poor for open 4f shells, so it melted Y in place of Dy, and only the DFT relaxation tells the two apart. There Dy is trivalent, with its 4f electrons held in the core, so their levels are left out of the gap.", "check_against_measurements": "This method missed its check: for six elements, differences between mean shifts were 0.32 V off, where 0.25 was allowed and predicting no change gives 0.44. That supports a large change's direction, and not its size. The other quantities are unchecked. Measured with Dy alone, in other stacks: about −0.25 V from a 1 nm cap, of which an unknown share reached the interface (Van Elshocht et al., Journal of Vacuum Science and Technology B 27, 209, 2009). Measured with Sr alone, in other stacks: the most negative of five caps of unknown dose (Kirsch et al., Applied Physics Letters, 2008), whose shifts were 0.25 to 0.6 V in size (Sivasubramani et al., VLSI Symposium 2007).", "limits": "There is no silicon channel, gate metal or fixed charge, and the layer was put at the interface by hand. The potentials have no explicit long-range electrostatics. PET-MAD's energies favour large dipoles more than r²SCAN's do, so it probably exaggerates differences between layers. The slab's free faces can set its gap. The melt's height is fixed by an assumed volume for each oxide, which the added thickness mostly repeats.", "note": "This is one small glass. Its step scatters from glass to glass by 0.6 to 1.2 V, depending on the layer, so only the mean of many is a prediction. A state's shares are as our DFT code divides it among the atoms, and another division would give other shares.", "caution": "Some of these results are doubtful; see the notes after them.", "zero_of_the_shifts": "The blank only adds HfO₂ to HfO₂, which should shift nothing, yet its vacuum step lies 0.26 ± 0.05 V from that of the stack with no layer, for an unknown cause. So the zero of these shifts is unsure by about that much, and those from the blank were mostly more negative than the measured ones.", "threshold_shift_of_all_cells_V": {"mean": -0.905, "standard_error": 0.085, "cells": 127, "mean_from_the_stack_with_no_layer": -0.65}, "r2SCAN": {"vacuum_step_hafnia_less_silica_eV": -0.718, "slab_gap_eV": 4.248, "highest_filled_state_shares": {"Si": 0.01, "O": 0.95, "Hf": 0.04, "Sr": 0.0, "Dy": 0.0}, "lowest_empty_state_shares": {"Si": 0.01, "O": 0.52, "Hf": 0.43, "Sr": 0.03, "Dy": 0.01}, "threshold_shift_V": -0.823, "largest_force_left_eV_per_angstrom": 0.097, "dopants": {"Dy": {"effective_coordination_number": 5.36, "oxygen_bond_angstrom": 2.28, "share_of_its_oxygens_on_Si": 0.79, "share_of_its_oxygens_on_Hf": 0.26}, "Sr": {"effective_coordination_number": 5.48, "oxygen_bond_angstrom": 2.505, "share_of_its_oxygens_on_Si": 0.48, "share_of_its_oxygens_on_Hf": 0.67}}, "Si_O_Si_bridges": 38, "oxygens_on_one_Si": 21, "O_O_bonds": 0}, "structure_from_the_learned_potentials": {"cell_angstrom": [10.5, 10.5, 30.0], "elements": "Si O Si O O O O Si Si Si O Si Si O O O O O Si O O O Si Si O O Si O O Si Si O Si O O O O O Si O O Si O O O O O Si Si O O O O Si Si O O O O O O Si Si O O O O Si O Si O O O Hf Hf O Hf Hf O Hf Hf O O O O O O O O O Hf Hf Hf O O O O O O O Hf Hf Hf Hf O O O O Hf O O O Hf O O Hf O O O O O Hf O O O O O Hf O O O O Hf O Hf Hf Hf Hf O O O O O Hf O O Sr O Dy O Sr Sr Dy Dy O O Sr Dy O O O O", "tags": "111110010000110110011101010101100001001110000101001011000001110010111011222111211211211111222111121211121212111112122212112122121112111112111221111111111111111111", "positions_angstrom": [[7.312, 7.1, 10.106], [6.349, 7.92, 18.002], [2.316, 3.741, 10.93], [1.316, 3.738, 12.229], [7.028, 0.442, 9.75], [4.228, 0.771, 6.332], [3.615, 0.023, 8.686], [10.142, 6.529, 10.434], [8.544, 1.323, 6.448], [1.654, 8.799, 6.952], [7.317, 7.693, 6.429], [6.32, 3.353, 6.484], [1.819, 6.397, 16.989], [7.603, 3.702, 9.921], [10.498, 6.438, 8.873], [6.998, 5.911, 11.253], [8.839, 7.502, 10.399], [3.289, 8.769, 6.783], [4.272, 9.977, 7.301], [6.439, 8.413, 10.52], [1.544, 5.469, 14.292], [7.885, 5.669, 17.576], [1.027, 1.058, 6.163], [6.066, 3.324, 9.463], [3.034, 5.487, 8.349], [5.408, 2.509, 10.676], [7.544, 6.204, 7.071], [0.885, 7.056, 11.26], [8.376, 9.32, 8.312], [4.414, 1.441, 11.846], [8.029, 4.54, 11.253], [3.107, 3.1, 7.458], [0.102, 6.146, 7.293], [7.594, 2.522, 5.899], [7.888, 10.376, 6.032], [7.585, 3.77, 12.595], [9.104, 5.886, 6.764], [1.35, 9.315, 8.494], [1.902, 4.01, 13.815], [9.459, 10.335, 10.496], [3.377, 4.966, 11.033], [2.081, 4.222, 7.993], [1.308, 1.248, 7.769], [0.946, 4.78, 6.986], [2.177, 1.953, 5.385], [8.978, 8.662, 12.866], [8.712, 1.345, 8.092], [6.333, 10.031, 10.879], [7.343, 9.203, 7.032], [6.665, 4.953, 6.491], [5.396, 2.105, 13.052], [1.139, 9.95, 5.905], [4.777, 10.478, 11.079], [3.97, 5.748, 9.644], [8.544, 0.18, 9.216], [5.803, 9.532, 7.424], [6.145, 2.661, 7.962], [0.892, 7.412, 6.644], [7.179, 6.339, 8.65], [9.533, 5.119, 11.074], [1.552, 3.732, 9.499], [9.659, 9.901, 12.121], [2.012, 0.276, 8.88], [4.918, 3.121, 5.647], [3.114, 2.38, 11.25], [10.025, 1.533, 5.803], [1.732, 0.465, 10.404], [7.764, 7.267, 17.342], [5.259, 4.765, 9.398], [3.613, 2.255, 6.158], [4.003, 7.266, 10.06], [7.54, 7.958, 15.873], [1.993, 9.741, 22.766], [8.999, 8.07, 23.897], [0.26, 5.633, 22.288], [0.385, 8.927, 20.309], [8.933, 2.749, 21.666], [7.057, 4.373, 18.918], [9.008, 4.643, 22.794], [0.094, 4.453, 18.8], [5.848, 7.561, 19.97], [7.249, 6.824, 24.024], [6.97, 0.247, 17.844], [7.219, 1.407, 21.518], [5.497, 1.677, 23.471], [7.498, 6.173, 20.297], [10.127, 0.659, 17.957], [4.336, 8.245, 15.793], [8.868, 1.492, 15.662], [4.329, 10.464, 17.053], [3.74, 0.342, 23.304], [7.241, 0.341, 23.315], [5.496, 8.078, 23.89], [1.992, 4.239, 18.918], [3.705, 3.809, 21.201], [1.725, 7.632, 15.861], [4.191, 8.735, 20.144], [3.751, 9.264, 24.607], [5.339, 3.043, 19.517], [8.999, 1.673, 23.487], [0.722, 0.352, 19.552], [0.312, 1.644, 16.068], [3.886, 4.5, 19.24], [3.76, 5.636, 22.287], [2.356, 7.376, 18.213], [1.998, 1.677, 23.469], [7.344, 8.758, 20.387], [1.988, 7.171, 22.09], [6.059, 9.482, 16.534], [3.905, 1.333, 21.551], [10.486, 6.11, 20.232], [3.517, 6.193, 20.36], [2.006, 2.686, 21.641], [5.51, 4.65, 22.784], [1.29, 2.633, 14.514], [0.238, 0.339, 23.314], [5.49, 7.17, 22.084], [3.749, 6.822, 24.027], [6.329, 0.05, 14.928], [0.245, 9.259, 24.615], [6.962, 3.13, 17.363], [8.247, 1.71, 17.63], [7.239, 9.262, 24.615], [8.999, 7.916, 18.163], [2.009, 4.647, 22.785], [0.25, 6.819, 24.033], [7.227, 3.849, 21.162], [7.264, 5.634, 22.286], [0.253, 3.692, 21.168], [0.002, 3.116, 17.237], [5.452, 5.642, 18.858], [5.498, 9.742, 22.755], [3.574, 6.62, 14.716], [0.04, 1.134, 21.409], [2.734, 9.216, 16.858], [9.114, 7.84, 20.132], [5.534, 2.757, 21.753], [1.995, 8.073, 23.895], [3.109, 5.526, 16.538], [8.85, 3.094, 19.335], [2.028, 1.788, 19.835], [9.002, 7.166, 22.089], [8.993, 9.737, 22.769], [2.345, 7.994, 20.103], [5.281, 6.07, 13.881], [1.769, 0.197, 15.946], [4.041, 1.516, 15.06], [7.042, 10.292, 12.281], [7.54, 1.416, 13.648], [3.514, 3.885, 13.849], [4.654, 0.544, 19.362], [6.778, 8.097, 13.545], [5.286, 4.354, 12.592], [1.341, 1.237, 12.404], [3.334, 0.673, 12.946], [9.574, 0.878, 12.871], [0.418, 7.51, 13.752], [2.591, 8.55, 11.285], [0.399, 5.784, 17.345], [2.268, 9.801, 18.79], [0.778, 9.594, 12.347], [2.948, 7.726, 13.203]]}, "structure_after_r2SCAN": {"cell_angstrom": [10.5, 10.5, 30.0], "elements": "Si O Si O O O O Si Si Si O Si Si O O O O O Si O O O Si Si O O Si O O Si Si O Si O O O O O Si O O Si O O O O O Si Si O O O O Si Si O O O O O O Si Si O O O O Si O Si O O O Hf Hf O Hf Hf O Hf Hf O O O O O O O O O Hf Hf Hf O O O O O O O Hf Hf Hf Hf O O O O Hf O O O Hf O O Hf O O O O O Hf O O O O O Hf O O O O Hf O Hf Hf Hf Hf O O O O O Hf O O Sr O Dy O Sr Sr Dy Dy O O Sr Dy O O O O", "tags": "111110010000110110011101010101100001001110000101001011000001110010111011222111211211211111222111121211121212111112122212112122121112111112111221111111111111111111", "positions_angstrom": [[7.294, 7.139, 10.089], [6.217, 8.222, 17.878], [2.281, 3.796, 10.919], [1.275, 3.867, 12.201], [7.014, 0.458, 9.702], [4.228, 0.771, 6.332], [3.615, 0.023, 8.686], [10.114, 6.563, 10.422], [8.544, 1.323, 6.448], [1.654, 8.799, 6.952], [7.317, 7.693, 6.429], [6.32, 3.353, 6.484], [1.595, 6.66, 16.965], [7.56, 3.72, 9.94], [10.498, 6.438, 8.873], [6.96, 5.966, 11.241], [8.82, 7.543, 10.374], [3.289, 8.769, 6.783], [4.272, 9.977, 7.301], [6.414, 8.453, 10.482], [1.634, 5.574, 14.311], [7.767, 5.973, 17.536], [1.027, 1.058, 6.163], [6.034, 3.339, 9.453], [3.034, 5.487, 8.349], [5.325, 2.485, 10.596], [7.544, 6.204, 7.071], [0.86, 7.097, 11.244], [8.376, 9.32, 8.312], [4.371, 1.49, 11.784], [7.977, 4.596, 11.249], [3.107, 3.1, 7.458], [0.102, 6.146, 7.293], [7.594, 2.522, 5.899], [7.888, 10.376, 6.032], [7.519, 3.841, 12.593], [9.104, 5.886, 6.764], [1.35, 9.315, 8.494], [1.872, 4.1, 13.776], [9.45, 10.384, 10.505], [3.371, 4.997, 11.023], [2.081, 4.222, 7.993], [1.308, 1.248, 7.769], [0.946, 4.78, 6.986], [2.177, 1.953, 5.385], [8.906, 8.695, 12.838], [8.712, 1.345, 8.092], [6.301, 10.075, 10.837], [7.343, 9.203, 7.032], [6.665, 4.953, 6.491], [5.333, 2.194, 12.975], [1.139, 9.95, 5.905], [4.747, 10.5, 11.061], [3.962, 5.783, 9.637], [8.544, 0.18, 9.216], [5.803, 9.532, 7.424], [6.145, 2.661, 7.962], [0.892, 7.412, 6.644], [7.179, 6.339, 8.65], [9.487, 5.167, 11.078], [1.526, 3.756, 9.487], [9.598, 9.952, 12.138], [2.012, 0.276, 8.88], [4.918, 3.121, 5.647], [3.041, 2.42, 11.23], [10.025, 1.533, 5.803], [1.74, 0.441, 10.411], [7.624, 7.56, 17.228], [5.248, 4.792, 9.403], [3.613, 2.255, 6.158], [3.967, 7.302, 10.05], [7.368, 8.184, 15.747], [1.667, 10.171, 22.594], [8.673, 8.499, 23.724], [-0.066, 6.063, 22.116], [0.102, 9.339, 20.201], [8.607, 3.158, 21.511], [6.719, 4.733, 18.799], [8.683, 5.073, 22.621], [-0.28, 4.83, 18.651], [5.583, 7.987, 19.827], [6.924, 7.254, 23.852], [6.652, 0.612, 17.712], [6.874, 1.828, 21.35], [5.171, 2.107, 23.298], [7.2, 6.601, 20.158], [9.797, 0.984, 17.825], [4.181, 8.449, 15.763], [8.604, 1.858, 15.557], [4.08, 10.697, 16.908], [3.414, 0.772, 23.131], [6.915, 0.771, 23.143], [5.171, 8.508, 23.718], [1.585, 4.722, 19.043], [3.409, 4.256, 21.026], [1.657, 7.774, 15.732], [3.93, 9.182, 19.948], [3.426, 9.694, 24.434], [4.948, 3.49, 19.27], [8.674, 2.103, 23.314], [0.408, 0.746, 19.42], [0.051, 1.896, 15.993], [3.532, 4.998, 18.942], [3.434, 6.066, 22.114], [1.943, 7.787, 18.118], [1.673, 2.107, 23.296], [7.076, 9.192, 20.218], [1.662, 7.6, 21.917], [5.843, 9.719, 16.451], [3.577, 1.768, 21.383], [10.113, 6.5, 20.076], [3.207, 6.652, 20.176], [1.713, 3.152, 21.441], [5.184, 5.08, 22.611], [1.18, 2.778, 14.46], [-0.087, 0.769, 23.141], [5.164, 7.599, 21.912], [3.423, 7.252, 23.855], [6.185, 0.212, 14.816], [-0.081, 9.689, 24.443], [6.676, 3.502, 17.21], [7.929, 2.061, 17.509], [6.913, 9.692, 24.443], [8.84, 8.283, 18.004], [1.683, 5.077, 22.613], [-0.076, 7.248, 23.861], [6.887, 4.263, 20.972], [6.939, 6.064, 22.114], [-0.097, 4.086, 21.053], [-0.11, 3.403, 17.144], [5.193, 6.073, 18.749], [5.172, 10.172, 22.582], [3.49, 6.837, 14.706], [-0.317, 1.524, 21.227], [2.474, 9.487, 16.765], [8.843, 8.261, 19.985], [5.187, 3.192, 21.59], [1.67, 8.503, 23.723], [2.95, 5.742, 16.847], [8.532, 3.428, 19.181], [1.707, 2.187, 19.658], [8.676, 7.596, 21.916], [8.667, 10.167, 22.597], [2.076, 8.444, 19.99], [5.153, 6.17, 13.867], [1.457, 0.375, 15.82], [3.949, 1.672, 14.955], [7.033, 10.367, 12.218], [7.457, 1.549, 13.564], [3.467, 3.868, 13.792], [4.27, 1.014, 19.172], [6.654, 8.238, 13.485], [5.219, 4.456, 12.576], [1.298, 1.273, 12.422], [3.297, 0.705, 12.893], [9.523, 0.925, 12.892], [0.319, 7.526, 13.69], [2.523, 8.636, 11.227], [0.139, 6.07, 17.132], [1.975, 10.214, 18.641], [0.718, 9.641, 12.357], [2.928, 7.855, 13.158]]}, "notes_on_the_results": {"known_limit": "Where our DFT code holds a lanthanide's 4f shell in the core, it uses pslibrary's PAW files with an added f projector. That projector was set by agreement with VASP, so a repeat in VASP isn't wholly independent. "}, "run_times": ["melt and quench of 2 cells with the learned potential PET-MAD, 64 runs (162 atoms): 2,756 to 5,917 s each on 4 vCPUs (AMD EPYC, Intel Xeon).", "r²SCAN relaxation in our DFT code, 128 runs (162 atoms): 117 to 657 s each on 16 vCPUs (AMD EPYC, Intel Xeon).", "HSE06 single point in our DFT code, 3 runs (162 atoms): 577 to 1,061 s each on 16 vCPUs (AMD EPYC, Intel Xeon)."]}